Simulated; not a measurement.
{"formula": "Ti4WBi2", "space_group": "I4/mcm", "property": "Bader charges", "method": {"name": "r²SCAN, with Bader's analysis of the density", "program": "our DFT code", "known_error": "In our tests on over 100 crystals, our DFT code's and VASP's mean charges of an element differed by 0.01 e in the median, and by about 0.3 e at most, in perchlorates, where our DFT code's match a calculation with all the electrons."}, "notes": ["A Bader charge is not an oxidation state: in a salt it's usually smaller, and in an alloy it also counts how the atoms share the space.", "Our own script averages the atoms' charges, and gives any maximum of the density on a bond between two like atoms of a non-metal or metalloid to those atoms.", "Electrons between the atoms, as in an electride, count as an atom's unless the density has a maximum there.", "The values leave out spin–orbit coupling."], "caution": "The crystal's structure or ground state is in some doubt; see the notes after the results.", "structure": {"cell": {"a": 10.63, "c": 5.22}, "sites": [["Ti", "16k", 0.0844, 0.203, 0], ["W", "4a", 0, 0, 0.25], ["Bi", "8h", 0.1414, 0.6414, 0]], "relaxed_in": "r²SCAN", "starting_structure": "a calculated one, made by putting other elements into a structure from the Materials Project or the Crystallography Open Database and relaxing it with the learned potential PET-OMat"}, "values": {"mean_charges_e": {"Ti": 1.11, "W": -1.99, "Bi": -1.22}, "mean_basin_volumes_Å3": {"Ti": 12.8, "W": 24.9, "Bi": 35.7}}, "ground_state": {"method": "r²SCAN", "program": "our DFT code", "energy_above_hull_meV_per_atom": 73, "magnetic_order": "antiferromagnetic", "kind_of_order_is_decided_in_this_method": false}, "notes_on_the_results": {"notes": ["The remaining notes are on the crystal's structure and ground state.", "The magnetic order is undecided, since the lowest states are too close to rank with confidence. Only some starts reach its moments, and DFT often gives such a metal moments that the real one lacks, so this one's may not be real."]}, "run_times": {"this_property": ["Our DFT code, r²SCAN single point with Bader charges (14 atoms, 320 k-points, spin-polarised): 84 s on 16 vCPUs (AMD EPYC)."]}}